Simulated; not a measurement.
{"subject": "A step of wet etching: the Si–Ge bond of SiH(GeH₃)₂–GeH₃, attacked in water by H₂O₂ with F⁻, as an oxidant, with 3 further water molecules", "context": "The cluster is a free molecule that stands for one site of SiGe, with no lattice to hold it. The etchant is met in buffered HF with H₂O₂. Clusters and etchants are crossed systematically, so this needn't be a workable etch, and one step's rate isn't a film's etch rate.", "cluster_smiles": "[GeH3][SiH:1]([GeH3])[GeH3:2]", "etchant_smiles": "[OH:3][OH:4].[F-]", "numbered_atoms": "1 is the centre, 2 leaves it, and 3 or an atom like it attacks, and parts from 4. Protons on N, O, S and halogens are free to move, so the names are of the starting forms.", "total_charge": -1, "method": {"search": "A learned potential (OrbMol-v2), with a correction for the solvent that we fitted to DFT, searched at random for the complexes, intermediates and saddles, with protons passing directly or by way of the other molecules. It kept only paths on which the named etchant breaks the named bond, though a water may bind the centre too, and which leave the cluster's other bonds whole. So an attack by another of the molecules, on another bond or on a capping group may be faster. Most of that search ran on a quicker network that we taught to copy the potential, which then refined the lowest. All structures are closed shells, so no path by way of radicals, or of the solid's own electrons and holes, was searched.", "structures_and_vibrations": "B3LYP-D4 in PySCF, in a C-PCM continuum of water with SMD's radii (but at least 2 Å for metals), then converged the lowest candidates, followed each saddle downhill to both its ends by relaxations in short steps, and gave the vibrations, by differences of its forces. Its basis is def2-SVP on H to F, and def2-TZVP on heavier atoms without the main groups' f functions, with diffuse functions on N, chalcogens and halogens. Every structure, vibration and energy here is from DFT or beyond. ", "energies": "Final energies are single points by PySCF, in the def2-TZVPD basis with density fitting, in SMD's continuum of water at 25 °C, with SMD18's radii for Br and I and at least 2 Å for each metal. Elements past Kr have def2's scalar-relativistic core potentials, and there is no other relativity, no spin–orbit coupling and no counterpoise correction. The second continuum is C-PCM, with 1.2 times the van der Waals radii (1.32 Å for H, and at least 2.4 Å for metals) and no surface tensions. The values in a vacuum are on the same structures. There most ions with two or more negative charges don't bind their last electrons, which only the basis holds in. CCSD(T) is a composite estimate of its basis limit in a vacuum, with ωB97M-V's solvation energy added: Hartree–Fock in quadruple zeta, MP2's correlation extrapolated from triple and quadruple zeta (both by PySCF), and Psi4's DLPNO-CCSD(T) less its local MP2 in triple zeta, with its normal cut-offs, but for a tight one on pairs and looser ones on triples. The bases are jun-cc-pV(n+d)Z for H, B to F and Al to Cl, cc-pwCVnZ for the d block, and aug-cc-pwCVnZ less its highest diffuse shell for the heavier p block, with core potentials from Cu on. The d block's outer cores and the heavier p block's d shells are correlated, and other cores are frozen. On 14 small reactions of ours, the local approximation was 0.014 eV (0.6% of their mean size) from canonical CCSD(T) on average, and at most 0.04 eV (3%), and bound every complex a little too weakly.", "charges_and_bond_orders": "Charges, Wiberg's bond orders (both in intrinsic atomic orbitals) and frontier levels are ωB97M-V's in SMD. Atoms are numbered by their lines in that point's own structure, and angles are in degrees.", "free_energies": "A free energy adds to each method's energy the zero-point and thermal terms of a rigid rotor and harmonic oscillator, with Grimme's free-rotor entropy for soft modes, at 1 mol/L. Each state is the lowest arrangement that was found for it, with no symmetry number or entropy of conformers, so values are for one bond. Changes of conformer and of hydrogen bonds, the moves of protons away from an intermediate's centre or within the reactants' and products' complexes, and a metal's uptake of water are all taken to be fast.", "barriers_and_rates": "The barrier is the largest rise in free energy along the path, from the separate reactants, their complex, or any intermediate that is reached before that rise's top. B3LYP-D4, with estimated thermal terms, judges which minima off the path are so reached. But where such a minimum seemed deep enough to raise the barrier, and its way in lay within about 30 kJ/mol of that top, ωB97M-V at 25 °C settles it for all methods. Every method's barrier is along the path that is lowest by ωB97M-V, which needn't be its own lowest. Rates are Eyring's, with no tunnelling or recrossing. The continuum is that of pure water at 25 °C at every temperature, which is a rough stand-in for a hot or concentrated bath, and its own entropy is counted in the energy. Bringing molecules together costs a gas's entropy here, so a barrier from the separate reactants probably grows too fast with temperature, by roughly 15 kJ/mol in 100 K, and these rates give no reliable activation energy."}, "known_errors": "These calculations missed their check against measurements, in every method. On 31 measured rates of molecules in water, ωB97M-V's barriers are 13 kJ/mol (17%) off on average, which is over a hundredfold in rate. It orders 49 of 53 clearly different pairs of molecules' rates rightly, but its differences are about as far off as the measured ones are large. Against 19 etch rates of Si, Ge and their compounds, each taken as one site's barrier, it's 27 kJ/mol (30%) off, and orders only 16 of 21 clear pairs rightly, so it doesn't predict selectivities. Its 22 activation energies are 30 kJ/mol (51%) too low on average. No molecule tested an oxidation, fluoride's attack on Si, or any bond of Si or Ge but Si–O, and nothing tested HfO₂, ZrO₂, a low-k film or any III–V compound but AlN. For bonds of Ge, ωB97M-V rightly makes SiGe slower than Si in TMAH, but with a barrier 40 kJ/mol (46%) too high. That of Ge in H₂O₂ is 57 (83%) too high, which wrongly makes it slower than Si there, though it really etches far faster. In our oxidations by peroxides, ωB97M-V is on average 14 kJ/mol (about 12% of the barrier) above CCSD(T) at 100 highest saddles whose O–O is over 1.7 Å, by up to 49, but on average level with it at 292 shorter ones. So a barrier with a long O–O is probably too high, and its choice between two mechanisms with unlike O–O lengths is unreliable. The products' complex is the lowest oxidised form that was found, which may lie further steps beyond the last saddle. In our own tests, three new searches in place of the one, with an earlier and less thorough way of following them up, moved 102 barriers by 4 kJ/mol (6%) on average, 13 of them by over 10, and by at most 26. Converging and vibrating the structures again in a triple-zeta basis on every atom moved 21 smaller cases' barriers by 1.2 kJ/mol (1.4%) on average, and by at most 4. The forces leave out the grid's response. Adding it, on a finer grid, moved 34 structures' free energies by 0.3 kJ/mol on average (0.4% of a typical barrier), and by at most 3.", "separate_reactants": {"about": "The zero of every level is the cluster alone at 1 mol/L, and the etchant together with its waters at 1 mol/L, each in the continuum. That leaves out the coming together of F⁻ and H₂O₂ from a dilute bath, whose free energy is −6 kJ/mol by ωB97M-V at 1 mol/L, from three waters round each. The etchant's waters are arranged as in a further search, for forms with fewer hydrogen bonds, whose softer vibrations lower the free energy. ", "cluster": {"centre": "Si2", "centre's_charge": 0.14, "centre's_neighbours": [{"atoms": "Si2–Ge4", "group": "GeH₃, which leaves", "length_ang": 2.39, "bond_order": 0.99, "charge": 0.24}, {"atoms": "Si2–Ge1", "group": "GeH₃", "length_ang": 2.39, "bond_order": 0.99, "charge": 0.24, "angle_from_the_leaving_atom": 110}, {"atoms": "Si2–Ge3", "group": "GeH₃", "length_ang": 2.391, "bond_order": 0.99, "charge": 0.24, "angle_from_the_leaving_atom": 110}, {"atoms": "Si2–H8", "group": "H", "length_ang": 1.49, "bond_order": 0.96, "charge": -0.1, "angle_from_the_leaving_atom": 109}], "highest_filled_eV": -9.488, "lowest_empty_eV": 1.269}, "etchant_with_its_waters": {"molecules": "H₂O₂ + F⁻ + 3 H₂O", "highest_filled_eV": -10.671, "imaginary_modes_counted_as_real_per_cm": ["10i"]}}, "mechanism": "oxidation in several steps", "lowest_path_found": [{"point": "the reactants' complex", "molecules": "Ge₃SiH₁₀ + H₂O₂ + F⁻ + 3 H₂O", "free_energy_at_25_C_kJ_per_mol": {"ωB97M-V": 38.9, "PBE0-D3(BJ)": 36.1, "r²SCAN-D4": 35.3, "LC-ωPBE-D3(BJ)": 39.0, "ωB97M-V in C-PCM": 47.0}, "energy_without_thermal_terms_by_ωB97M-V_kJ_per_mol": -34.6, "centre": "Si2", "centre's_charge": 0.13, "centre's_neighbours": [{"atoms": "Si2–Ge4", "group": "GeH₃, which leaves", "length_ang": 2.388, "bond_order": 0.99, "charge": 0.24}, {"atoms": "Si2–Ge1", "group": "GeH₃", "length_ang": 2.389, "bond_order": 0.99, "charge": 0.24, "angle_from_the_leaving_atom": 111}, {"atoms": "Si2–Ge3", "group": "GeH₃", "length_ang": 2.39, "bond_order": 0.99, "charge": 0.24, "angle_from_the_leaving_atom": 110}, {"atoms": "Si2–H14", "group": "H", "length_ang": 1.484, "bond_order": 0.96, "charge": -0.1, "angle_from_the_leaving_atom": 109}]}, {"point": "saddle 1", "what": "Between the two ends of its descents, Si2–O6 forms, H22 moves from O6 to O10 and H28 moves from O10 to F7.", "unstable_mode_per_cm": "208i", "that_mode_mostly_changes": ["O6–H22", "O10–H28", "F7–H28", "Si2–O6"], "free_energy_at_25_C_kJ_per_mol": {"ωB97M-V": 99.5, "PBE0-D3(BJ)": 95.1, "r²SCAN-D4": 83.3, "LC-ωPBE-D3(BJ)": 107.4, "ωB97M-V in C-PCM": 87.0}, "energy_without_thermal_terms_by_ωB97M-V_kJ_per_mol": 30.8, "centre": "Si2", "centre's_charge": 0.3, "centre's_neighbours": [{"atoms": "Si2–Ge4", "group": "GeH₃, which leaves", "length_ang": 2.391, "bond_order": 0.97, "charge": 0.22}, {"atoms": "Si2–Ge1", "group": "GeH₃", "length_ang": 2.387, "bond_order": 0.98, "charge": 0.23, "angle_from_the_leaving_atom": 117}, {"atoms": "Si2–Ge3", "group": "GeH₃", "length_ang": 2.462, "bond_order": 0.86, "charge": 0.1, "angle_from_the_leaving_atom": 97}, {"atoms": "Si2–O6", "group": "O(O)", "length_ang": 2.291, "bond_order": 0.17, "charge": -0.5, "hydrogen_bonds_accepted": 2, "angle_from_the_leaving_atom": 81}, {"atoms": "Si2–H14", "group": "H", "length_ang": 1.484, "bond_order": 0.93, "charge": -0.12, "angle_from_the_leaving_atom": 120}], "other_changing_bonds": [{"atoms": "O6–H22", "length_ang": 1.401, "bond_order": 0.27}, {"atoms": "F7–H28", "length_ang": 1.112, "bond_order": 0.44}, {"atoms": "O10–H22", "length_ang": 1.077, "bond_order": 0.58}, {"atoms": "O10–H28", "length_ang": 1.243, "bond_order": 0.39}]}, {"point": "intermediate 1", "what": "an adduct", "molecules": "Ge₃SiH₁₁O₂⁻ + HF + 3 H₂O", "free_energy_at_25_C_kJ_per_mol": {"ωB97M-V": 91.3, "PBE0-D3(BJ)": 89.5, "r²SCAN-D4": 77.9, "LC-ωPBE-D3(BJ)": 106.8, "ωB97M-V in C-PCM": 77.5}, "energy_without_thermal_terms_by_ωB97M-V_kJ_per_mol": 16.0, "centre": "Si2", "centre's_charge": 0.45, "centre's_neighbours": [{"atoms": "Si2–Ge4", "group": "GeH₃, which leaves", "length_ang": 2.406, "bond_order": 0.93, "charge": 0.18}, {"atoms": "Si2–Ge1", "group": "GeH₃", "length_ang": 2.396, "bond_order": 0.95, "charge": 0.18, "angle_from_the_leaving_atom": 118}, {"atoms": "Si2–Ge3", "group": "GeH₃", "length_ang": 2.558, "bond_order": 0.72, "charge": -0.01, "angle_from_the_leaving_atom": 91}, {"atoms": "Si2–O6", "group": "O(O)", "length_ang": 1.911, "bond_order": 0.36, "charge": -0.52, "hydrogen_bonds_accepted": 2, "angle_from_the_leaving_atom": 86}, {"atoms": "Si2–H14", "group": "H", "length_ang": 1.491, "bond_order": 0.9, "charge": -0.15, "angle_from_the_leaving_atom": 124}]}, {"point": "saddle 2", "what": "Between the two ends of its descents, Ge4–O5 forms, Si2–Ge4 breaks, O5–O6 breaks and H22 moves from F7 to O6.", "unstable_mode_per_cm": "521i", "that_mode_mostly_changes": ["O5–O6", "O6–H22", "Ge4–O5"], "free_energy_at_25_C_kJ_per_mol": {"ωB97M-V": 127.1, "PBE0-D3(BJ)": 113.2, "r²SCAN-D4": 78.8, "LC-ωPBE-D3(BJ)": 157.2, "ωB97M-V in C-PCM": 107.4}, "energy_without_thermal_terms_by_ωB97M-V_kJ_per_mol": 58.9, "centre": "Si2", "centre's_charge": 0.53, "centre's_neighbours": [{"atoms": "Si2–Ge4", "group": "GeH₃, which leaves", "length_ang": 2.514, "bond_order": 0.7, "charge": 0.17}, {"atoms": "Si2–Ge1", "group": "GeH₃", "length_ang": 2.497, "bond_order": 0.79, "charge": 0.07, "angle_from_the_leaving_atom": 89}, {"atoms": "Si2–Ge3", "group": "GeH₃", "length_ang": 2.394, "bond_order": 0.95, "charge": 0.17, "angle_from_the_leaving_atom": 113}, {"atoms": "Si2–O5", "group": "O(O)", "length_ang": 1.785, "bond_order": 0.49, "charge": -0.56, "hydrogen_bonds_accepted": 1, "angle_from_the_leaving_atom": 71}, {"atoms": "Si2–H14", "group": "H", "length_ang": 1.5, "bond_order": 0.87, "charge": -0.17, "angle_from_the_leaving_atom": 136}], "other_changing_bonds": [{"atoms": "Ge4–O5", "length_ang": 2.566, "bond_order": 0.17}, {"atoms": "O5–O6", "length_ang": 1.637, "bond_order": 0.79}, {"atoms": "O6–H22", "length_ang": 1.348, "bond_order": 0.3}, {"atoms": "F7–H22", "length_ang": 1.046, "bond_order": 0.52}]}, {"point": "the products' complex", "molecules": "Ge₃SiH₁₀O + F⁻ + 4 H₂O", "free_energy_at_25_C_kJ_per_mol": {"ωB97M-V": -375.1, "PBE0-D3(BJ)": -354.6, "r²SCAN-D4": -365.7, "LC-ωPBE-D3(BJ)": -366.8, "ωB97M-V in C-PCM": -362.9}, "energy_without_thermal_terms_by_ωB97M-V_kJ_per_mol": -444.3, "centre": "Si2", "centre's_charge": 0.73, "centre's_neighbours": [{"atoms": "Si2–Ge4", "group": "GeH₃(O), which leaves", "length_ang": 3.175, "bond_order": 0, "charge": 0.81}, {"atoms": "Si2–Ge1", "group": "GeH₃", "length_ang": 2.396, "bond_order": 0.95, "charge": 0.19}, {"atoms": "Si2–Ge3", "group": "GeH₃", "length_ang": 2.391, "bond_order": 0.97, "charge": 0.21}, {"atoms": "Si2–O6", "group": "O(Ge)", "length_ang": 1.666, "bond_order": 0.74, "charge": -0.94, "hydrogen_bonds_accepted": 2}, {"atoms": "Si2–H14", "group": "H", "length_ang": 1.491, "bond_order": 0.91, "charge": -0.15}], "imaginary_modes_counted_as_real_per_cm": ["18i"]}], "barrier": {"at_25_C_kJ_per_mol": {"ωB97M-V": 127.1, "PBE0-D3(BJ)": 113.2, "r²SCAN-D4": 83.3, "LC-ωPBE-D3(BJ)": 157.2, "ωB97M-V in C-PCM": 107.4}, "range_over_the_methods_kJ_per_mol": 73.9, "that_range_as_percent_of_ωB97M-V's_barrier": 58, "by_ωB97M-V_it_runs": "from the separate reactants to saddle 2", "its_parts_by_ωB97M-V_kJ_per_mol": {"energy_in_a_vacuum": -25.7, "the_continuum": 84.5, "zero_point_energy": 1.2, "thermal_enthalpy": -5.1, "minus_T_times_entropy": 72.1}, "the_same_rise_by_the_structures'_B3LYP-D4_kJ_per_mol": 116.4}, "rates": [{"celsius": 25, "barrier_by_ωB97M-V_kJ_per_mol": 127.1, "log10_of_the_rate_per_second_with_1_mol_per_L_of_etchant_with_its_parts_together": {"ωB97M-V": -9.5, "PBE0-D3(BJ)": -7.0, "r²SCAN-D4": -1.8, "LC-ωPBE-D3(BJ)": -14.8, "ωB97M-V in C-PCM": -6.0}}, {"celsius": 80, "barrier_by_ωB97M-V_kJ_per_mol": 139.8, "log10_of_the_rate_per_second_with_1_mol_per_L_of_etchant_with_its_parts_together": {"ωB97M-V": -7.8, "PBE0-D3(BJ)": -5.8, "r²SCAN-D4": -1.4, "LC-ωPBE-D3(BJ)": -12.3, "ωB97M-V in C-PCM": -4.9}}], "net_reaction": {"about": "That bond's reaction with the neutral reagent, between separate molecules in the continuum with no explicit water, each at 1 mol/L but for water, which is pure. The path's own products may differ from these, as by taking up water. Against eight measured equilibria, ωB97M-V's net reactions are 28 kJ/mol (109%) too favourable for the four in which HF replaces a borate's OH, and 6 (47%) off on average for the rest.", "smiles": "OO + [GeH3][SiH]([GeH3])[GeH3] >> O + [GeH3][O][SiH]([GeH3])[GeH3]", "free_energy_at_25_C_kJ_per_mol": {"ωB97M-V": -408.1, "PBE0-D3(BJ)": -386.6, "r²SCAN-D4": -397.8, "LC-ωPBE-D3(BJ)": -401.7, "CCSD(T)": -414.5, "ωB97M-V in C-PCM": -405.4}, "energy_without_thermal_terms_by_ωB97M-V_kJ_per_mol": -421.8}, "other_saddles_or_held_points": {"about": "These are the structures' own B3LYP-D4 energies, with no thermal terms, above the reactants' complex. None is on the paths above.", "list": [{"between": ["the reactants' complex", "the products' complex"], "is_a_saddle": true, "energy_kJ_per_mol": 97.4, "changing_bonds_ang": ["Si–Ge 2.54", "Ge–O 2.59", "O–O 1.68", "O–H 1.44", "F–H 1.01"]}]}, "starts_in_the_search": 7751, "series": ["Si–GeH₃, with H or GeH₃ on the centre, in which what changes is the number of GeH₃ groups on the centre", "SiH–GeH₃, with SiH₃ or GeH₃ on the centre, in which what changes is the number of GeH₃ groups on the centre", "MH with three M′H₃ groups, one of which leaves, in which what changes is the elements M and M′", "SiH(GeH₃)₂–GeH₃ with each etchant"], "structures_ang": {"the separate cluster": ["Ge -1.909 -0.690 0.993", "Si -0.333 0.466 -0.381", "Ge 1.278 1.575 0.994", "Ge 0.770 -1.084 -1.828", "H -2.629 0.277 1.957", "H -1.181 -1.755 1.840", "H -2.979 -1.405 0.141", "H -1.051 1.481 -1.202", "H 0.602 2.580 1.951", "H 2.040 0.540 1.848", "H 2.310 2.343 0.141", "H 1.814 -0.373 -2.716", "H 1.503 -2.151 -0.988", "H -0.236 -1.806 -2.750"], "the reactants' complex": ["Ge -0.179 1.850 -2.889", "Si 0.433 0.245 -1.228", "Ge 2.631 0.696 -0.407", "Ge 0.324 -1.972 -2.109", "O -2.281 -1.906 2.281", "O -1.593 -2.264 1.060", "F -2.030 0.616 2.390", "O 0.514 0.634 2.825", "O -2.833 2.300 0.569", "O 0.926 -1.921 1.975", "H 0.777 1.776 -4.097", "H -1.615 1.599 -3.399", "H -0.120 3.284 -2.320", "H -0.530 0.366 -0.105", "H 3.595 0.999 -1.574", "H 2.624 1.916 0.540", "H 3.198 -0.509 0.374", "H 1.260 -2.104 -3.330", "H 0.765 -3.011 -1.058", "H -1.108 -2.325 -2.567", "H -2.213 -0.896 2.298", "H -0.635 -2.202 1.329", "H 0.924 1.288 2.240", "H -0.469 0.691 2.643", "H -2.322 2.112 -0.232", "H -2.510 1.639 1.240", "H 1.604 -1.927 1.282", "H 0.865 -0.974 2.267"], "saddle 1": ["Ge -1.629 0.596 2.142", "Si 0.563 -0.132 1.541", "Ge 1.278 -0.840 3.788", "Ge 0.752 -2.261 0.469", "O 0.029 1.967 -0.692", "O 0.089 0.514 -0.605", "F -2.023 0.749 -3.782", "O 0.361 2.036 -3.460", "O 1.907 -0.096 -2.460", "O -2.065 -0.173 -1.617", "H -2.422 -0.612 2.695", "H -2.466 1.213 1.000", "H -1.569 1.640 3.284", "H 1.608 0.900 1.330", "H 1.423 0.331 4.805", "H 0.323 -1.848 4.491", "H 2.667 -1.546 3.817", "H 2.239 -2.603 0.213", "H 0.200 -3.354 1.414", "H 0.008 -2.393 -0.876", "H 0.136 2.119 -1.664", "H -1.138 0.107 -1.146", "H -0.487 1.590 -3.680", "H 0.998 1.300 -3.327", "H 2.780 0.168 -2.134", "H 1.281 0.076 -1.699", "H -2.769 0.230 -1.085", "H -2.074 0.318 -2.759"], "intermediate 1": ["Ge -1.710 0.515 2.080", "Si 0.520 0.009 1.363", "Ge 1.134 -0.852 3.692", "Ge 0.915 -2.166 0.414", "O -0.027 2.026 -0.499", "O 0.220 0.585 -0.434", "F -1.946 0.744 -3.786", "O 0.333 2.248 -3.217", "O 2.126 0.278 -2.373", "O -1.902 -0.357 -1.651", "H -2.360 -0.747 2.699", "H -2.674 1.011 0.971", "H -1.729 1.590 3.195", "H 1.571 1.058 1.501", "H 1.014 0.226 4.826", "H 0.345 -2.060 4.306", "H 2.623 -1.321 3.853", "H 2.378 -2.604 0.671", "H 0.022 -3.196 1.147", "H 0.658 -2.344 -1.103", "H 0.073 2.193 -1.474", "H -1.081 -0.029 -1.161", "H -0.459 1.774 -3.540", "H 1.026 1.553 -3.152", "H 2.044 -0.609 -2.752", "H 1.492 0.287 -1.613", "H -2.651 -0.083 -1.097", "H -1.954 0.271 -2.866"], "saddle 2": ["Ge -0.974 1.782 3.473", "Si 0.105 0.714 1.491", "Ge 0.321 -1.450 2.493", "Ge -2.052 0.978 0.228", "O 0.407 0.416 -0.243", "O 1.965 0.193 -0.691", "F 2.411 -2.138 -0.999", "O -0.302 -0.723 -3.912", "O 1.552 1.142 -3.172", "O -0.371 -1.960 -1.465", "H -1.596 3.190 3.217", "H 0.063 2.028 4.614", "H -2.126 0.985 4.155", "H 1.360 1.515 1.679", "H 0.971 -1.376 3.899", "H 1.157 -2.463 1.675", "H -1.071 -2.097 2.699", "H -2.235 2.485 -0.090", "H -2.397 0.211 -1.073", "H -3.163 0.613 1.253", "H 0.508 -2.376 -1.403", "H 2.201 -1.125 -0.848", "H 2.309 1.061 -3.772", "H -0.389 -1.220 -3.058", "H 0.882 0.491 -3.507", "H 1.883 0.576 -1.611", "H -0.240 -1.119 -0.968", "H -1.176 -0.332 -4.064"], "the products' complex": ["Ge -3.340 0.676 -2.161", "Si -1.940 1.156 -0.277", "Ge -2.177 -0.533 1.399", "Ge 0.458 2.264 -2.038", "O 0.832 -1.402 -1.060", "O -0.343 1.230 -0.742", "F 2.300 -1.487 1.149", "O 1.546 1.049 1.436", "O 4.888 -1.662 0.872", "O 0.878 -2.630 3.024", "H -4.815 0.569 -1.720", "H -2.937 -0.664 -2.813", "H -3.244 1.777 -3.239", "H -2.346 2.474 0.291", "H -1.255 -0.280 2.610", "H -3.637 -0.541 1.901", "H -1.858 -1.929 0.830", "H 1.948 2.177 -1.701", "H -0.131 3.673 -1.879", "H 0.092 1.614 -3.378", "H 0.409 -0.526 -0.979", "H 1.392 -1.469 -0.247", "H 1.851 0.112 1.356", "H 0.900 1.148 0.711", "H 5.144 -0.914 0.313", "H 3.900 -1.581 0.966", "H 0.067 -2.102 3.066", "H 1.417 -2.198 2.310"]}, "run_times": ["search by a learned potential (OrbMol-v2) plus a model of solvation (28 atoms): 834 s on 32 vCPUs (AMD EPYC).", "convergence of saddles, with the descents to their ends, by B3LYP-D4 in C-PCM water, in PySCF, 3 runs (28 atoms): 1,534 to 2,055 s each on 16 vCPUs (AMD EPYC).", "relaxation of the lowest candidates by B3LYP-D4 in C-PCM water, in PySCF, 3 runs (28 atoms): 854 to 1,312 s each on 16 vCPUs (AMD EPYC).", "vibrations by B3LYP-D4 in C-PCM water, in PySCF, 5 runs (28 atoms): 834 to 1,376 s each on 32 vCPUs (AMD EPYC, Intel Xeon).", "def2-TZVPD single points in PySCF, in four functionals in SMD water, and in ωB97M-V also in C-PCM and a vacuum, 6 runs (28 atoms): 723 to 1,074 s each on 8 vCPUs (AMD EPYC, Intel Xeon).", "search by a learned potential (OrbMol-v2) plus a model of solvation, 3 runs (14 to 15 atoms): 77 to 355 s each on 16 vCPUs (AMD EPYC, Intel Xeon).", "relaxation of the lowest candidates by B3LYP-D4 in C-PCM water, in PySCF, 4 runs (3 to 14 atoms): 17 to 152 s each on 4 vCPUs (AMD EPYC).", "vibrations by B3LYP-D4 in C-PCM water, in PySCF, 2 runs (14 to 15 atoms): 179 to 197 s each on 16 vCPUs (AMD EPYC, Intel Xeon).", "vibrations by B3LYP-D4 in C-PCM water, in PySCF, 3 runs (3 to 14 atoms): 7 to 247 s each on 4 vCPUs (AMD EPYC).", "search by a learned potential (OrbMol-v2) plus a model of solvation, 2 runs (3 to 4 atoms): 10 to 60 s each on 4 vCPUs (AMD EPYC).", "relaxation of the lowest candidates by B3LYP-D4 in C-PCM water, in PySCF (15 atoms): 262 s on 8 vCPUs (AMD EPYC).", "def2-TZVPD single points in PySCF, in four functionals in SMD water, and in ωB97M-V also in C-PCM and a vacuum, 5 runs (3 to 15 atoms): 18 to 273 s each on 4 vCPUs (AMD EPYC)."]}